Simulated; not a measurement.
{"formula": "PbBi3O7", "space_group": "C222_1", "property": "orbital make-up of the electronic states", "method": {"name": "r²SCAN, with Löwdin's projections of the states", "program": "our DFT code", "known_error": "In our tests on 61 crystals, our DFT code and VASP agreed within 0.05 eV on a centre and 1 point on a share nine times in ten, but another choice of orbitals often changes a share by 10 to 60% of itself, and typically moves a centre by 0.1 eV, or by 0.3 for an early metal's d and 0.7 for a metal's p."}, "notes": ["Our DFT code projects the states on free atoms' orbitals, made orthogonal by Löwdin's method, and our own script averages over energy, so counts and shares are approximate.", "A shell's centre is the mean energy of the middle 80% of its filled states, over all its element's atoms, and its marks are the means around their 10% and 90% points. Its count includes its share of the bonds, so a formally empty shell has one too.", "What a shell has below the lowest energy that is counted, as in the 2s bands of N, O and F, is left out, so its count can be short.", "Energies are from the valence-band top, and states are counted down to −12 eV, or −17 for Pb 6s and Bi 6s. A shell may have gaps between its marks, so its centre is a mean and needn't be a level. Weight in a distant band can pull a mark far out, and the centre too.", "The shares of the highest filled and the lowest empty state are means over any states that are degenerate with them. Those within 0.3 eV can differ, since a flatter band nearby can outweigh that state.", "The rest of the states lies in shells that aren't named, such as most elements' outer s, or in no orbital, as between the atoms.", "These states are calculated without spin–orbit coupling, which would split Bi 6p and Pb 6p.", "The remaining notes are on the crystal's structure and ground state.", "r²SCAN can choose the wrong magnetic order, or give one to a crystal that really has none."], "caution": "The crystal's structure or ground state is in some doubt; see the notes after the results.", "values": {"filled_shells": {"Pb 6s": {"electrons_per_atom": 0.9, "centre_eV": -7.57, "lower_mark_eV": -9.4, "upper_mark_eV": -5.6}, "Pb 6p": {"electrons_per_atom": 0.9, "centre_eV": -4.15, "lower_mark_eV": -5.4, "upper_mark_eV": -2.3}, "Bi 6s": {"electrons_per_atom": 1.7, "centre_eV": -8.62, "lower_mark_eV": -10.3, "upper_mark_eV": -0.8}, "Bi 6p": {"electrons_per_atom": 1.3, "centre_eV": -4.02, "lower_mark_eV": -5.2, "upper_mark_eV": -2.3}, "O 2p": {"electrons_per_atom": 4.9, "centre_eV": -2.81, "lower_mark_eV": -5.9, "upper_mark_eV": -1.1}}, "shares_within_0.3_eV_of_the_valence_band_top_percent": {"O 2p": 72, "Bi 6s": 21, "Bi 6p": 4, "the rest": 3}, "shares_within_0.3_eV_of_the_conduction_band_bottom_percent": {"O 2p": 72, "Bi 6s": 22, "Bi 6p": 3, "Pb 6p": 1, "the rest": 3}, "shares_of_the_highest_filled_state_percent": {"O 2p": 70, "Bi 6s": 24, "Bi 6p": 3, "the rest": 2}, "shares_of_the_lowest_empty_state_percent": {"O 2p": 70, "Bi 6s": 20, "Bi 6p": 3, "Pb 6p": 1, "Pb 6s": 1, "the rest": 4}}, "structure": {"cell": {"a": 7.89, "b": 10.925, "c": 7.809}, "sites": [["Pb", "4a", 0.0063, 0, 0], ["Bi", "4a", 0.5421, 0, 0], ["Bi", "8c", 0.2337, 0.2389, 0.2361], ["O", "4b", 0, 0.0834, 0.25], ["O", "4b", 0, 0.352, 0.25], ["O", "4b", 0, 0.6362, 0.25], ["O", "8c", 0.1883, 0.1411, 0.9556], ["O", "8c", 0.2197, 0.1153, 0.5467]], "relaxed_in": "r²SCAN", "starting_structure": "a calculated one from the Alexandria database"}, "ground_state": {"method": "r²SCAN", "program": "our DFT code", "energy_above_hull_meV_per_atom": 61, "magnetic_order": "antiferromagnetic"}, "notes_on_the_results": {"notes": ["The remaining notes are on the crystal's structure and ground state.", "The ground state's band edges weren't searched for again with spin–orbit coupling, so its gap with that may be too wide.", "In r²SCAN, a gap as narrow as this crystal's is often half the real one, or less.", "By the formula's charges, its Bi has a partly filled s shell, so in the real crystal those ions may split into two valences, and have no moments. In our tests the lowest forms of BaBiO₃, SrBiO₃ and BiO₂ had two Bi sites and no moments."]}, "run_times": {"this_property": ["Our DFT code, r²SCAN single point with density of states (44 atoms, 48 k-points, 245-point k-mesh for the density of states, spin-polarised): 6.4 min on 16 vCPUs (Intel Xeon)."]}}